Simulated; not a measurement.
{"formula": "Zr2NiAs", "space_group": "Amm2", "property": "plasma frequency and Fermi velocity", "method": {"name": "r²SCAN", "program": "The DFT code and BoltzTraP2 26.3.1", "known_error": "In our tests on 28 metals, its plasma frequencies missed the measured ones by 13% in the median and were mostly too high, most of all in the magnets Fe and FeSn, at 1.7 and 2.6 times the measured."}, "notes": ["BoltzTraP2 interpolated the bands from 475 irreducible k-points. The sums over the Fermi surface are at 300 K, without spin–orbit coupling. The plasma frequency is Drude's, unscreened. All electrons are taken to have one mean free path λ, which isn't calculated. Correlations that make electrons heavier are left out."], "values": {"plasma_frequency_eV": 3.2, "rms_fermi_velocity_1e5_m_per_s": 3.09, "resistivity_times_mean_free_path_1e-16_ohm_m2": 15.2, "lowest_plasma_frequency_eV": 2.55, "highest_plasma_frequency_eV": 3.9, "resistivity_times_mean_free_path_along_best_axis_1e-16_ohm_m2": 9.98, "resistivity_times_mean_free_path_along_worst_axis_1e-16_ohm_m2": 24.6}, "structure": {"cell": {"a": 3.758, "b": 3.714, "c": 10.1}, "sites": [["Zr", "2a", 0, 0, 0], ["Zr", "2b", 0.5, 0, 0.2961], ["Ni", "2a", 0, 0, 0.7263], ["As", "2b", 0.5, 0, 0.5766]], "relaxed_in": "r²SCAN", "starting_structure": "a calculated one from the Alexandria database"}, "ground_state": {"method": "r²SCAN", "program": "dft", "energy_above_hull_meV_per_atom": 28, "magnetic_order": "none"}, "notes_on_the_results": {"notes": ["The plasma frequency is 3.90 eV along a, 2.99 along b and 2.55 along c, with a root mean square of 3.20. On their own k-mesh, these sums have 0.72 states per eV and atom at the Fermi level.", "The resistivity times λ is 9.98 × 10⁻¹⁶ Ω m² along a, 17.7 along b and 24.6 along c, with a harmonic mean of 15.2.", "The remaining notes are on the crystal's structure and ground state.", "The crystal lies 28 meV per atom above another structure of this formula, one built by analogy with a form of Zr₂NiP, in space group P2_1/m."]}, "run_times": {"this_property": ["r²SCAN single point with band energies, 3 runs (4 atoms, 672 k-points): from 30 s (bands at 170 k-points) to 38 s (bands at 475 k-points) on 4 vCPUs (Intel Xeon), summing to 98 s.", "BoltzTraP2, band interpolation and Boltzmann transport, 2 runs (4 atoms, 3 bands): 5 s (170 irreducible k-points) and 6 s (475 irreducible k-points) on 4 vCPUs (Intel Xeon).", "Together these used 7.3 vCPU-minutes."]}}